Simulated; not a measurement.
{"formula": "Sr3PbS4", "space_group": "Pmmm", "property": "refractive index and optical absorption", "method": {"name": "r²SCAN with spin–orbit coupling, by independent particles, with the shift that would give HSE06's gap without the coupling, and without excitons, local fields or phonons", "program": "dft", "known_error": "In our tests it missed 15 measured gaps of compounds of Tl, Pb or Bi by 0.4 eV on average, mostly too low, and eight refractive indices were 4% too high."}, "notes": ["Each transition is smeared by 0.1 eV, which limits how well an onset is placed.", "The remaining notes are on the crystal's structure and ground state.", "The gap in r²SCAN+rVV10 is typically 20 to 30% too narrow, by our tests.", "With spin–orbit coupling a gap in r²SCAN+rVV10 is usually too narrow, so it needn't be nearer the real one than the gap without."], "caution": "The crystal's structure or ground state is in some doubt; see the notes after the results.", "structure": {"cell": {"a": 4.244, "b": 5.993, "c": 8.496}, "sites": [["Sr", "1a", 0, 0, 0], ["Sr", "2t", 0.5, 0.5, 0.2515], ["Pb", "1c", 0, 0, 0.5], ["S", "1e", 0, 0.5, 0], ["S", "1g", 0, 0.5, 0.5], ["S", "2s", 0.5, 0, 0.2486]], "relaxed_in": "r²SCAN+rVV10", "starting_structure": "a calculated one from the Materials Project"}, "values": {"refractive_index_at_long_wavelengths": 2.45, "electronic_permittivity": 6.03, "refractive_index_at_589_nm": 2.82, "refractive_index_at_589_nm_by_polarisation": {"along a": 2.58, "along b": 3.26, "along c": 2.56}, "birefringence_at_long_wavelengths": 0.225, "birefringence_at_589_nm": 0.698, "abbe_number": null, "onset_of_direct_absorption_at_1_per_μm_eV": 2.24, "onset_above_band_gap_eV": 0.06, "onset_of_direct_absorption_at_10_per_μm_eV": 2.47, "direct_absorption_at_589_nm_per_μm": 0, "efficiency_of_an_ideal_solar_cell_0.5_μm_thick_by_direct_absorption_percent": 17.4}, "ground_state": {"method": "r²SCAN+rVV10", "program": "dft", "energy_above_hull_meV_per_atom": 8, "magnetic_order": "none"}, "notes_on_the_results": {"notes": ["Every transition is moved up by 0.30 eV, which without the coupling would make the least direct gap 2.95 eV, as in HSE06. The coupling narrows r²SCAN's least direct gap by 0.76 eV, to 1.89 eV, which the shift makes 2.19 eV. It narrows r²SCAN's band gap by 0.62 eV, and the same change turns the 2.80 eV in HSE06 into 2.18 eV.", "Some polarisation reaches 1 per μm at 2.19 eV, and at 2.44 eV all of them do, a spread of 0.25 eV. By axis, it is first reached at 2.40 eV along a, 2.19 eV along b and 2.44 eV along c.", "Up to 9 eV, the mean ε₂, smoothed by 0.1 eV, has peaks of 5.0 at 2.6 eV and 7.7 at 5.4 eV.", "The mean index rises by 0.5766 from 656 to 486 nm, for an Abbe number of 3.2, which doesn't count, since the crystal absorbs at or near those wavelengths.", "Sunlight (AM1.5G) offers 10.9 mA/cm² above the band gap of 2.18 eV, of which a film 500 nm thick on a mirror, with no reflection at its front, absorbs 10.0. With only the radiative loss of a perfect absorber with that gap, a film's efficiency would be 17.4%.", "Without the coupling, by the same functional and shift, absorption would reach 1 per μm at 2.95 eV, which is 0.15 eV above its band gap of 2.80 eV; the spread between polarisations would be 0.54 eV; the index at 589 nm would be 2.60; the Abbe number would be 7.4; a film's efficiency would be 4.9%.", "The remaining notes are on the crystal's structure and ground state.", "The crystal lies 8 meV per atom above another structure of this formula, one from our own calculations in space group Pm-3m."]}, "run_times": {"this_property": ["r²SCAN single point, 2 runs (8 atoms): 7 s (54 k-points) and 13 s (180 k-points) on 4 vCPUs (Intel Xeon).", "r²SCAN single point with band energies, 3 runs (8 atoms, 54 k-points): from 10 s (bands at 24 k-points) to 18 s (bands at 72 k-points) on 4 vCPUs (Intel Xeon), summing to 38 s.", "HSE06 single point with band energies (8 atoms, 54 k-points, bands at 8 k-points): 13 s on 16 vCPUs (Intel Xeon).", "r²SCAN+SOC single point with band energies (8 atoms, 54 k-points, with a search for the band edges over many further k-points): 7 s on 16 vCPUs (AMD EPYC).", "r²SCAN+SOC single point with independent-particle optics (8 atoms, 108 k-points, 6,912-point k-mesh for the optics, 178 bands): 7.1 min on 16 vCPUs (AMD EPYC).", "r²SCAN single point with independent-particle optics (8 atoms, 108 k-points, 6,912-point k-mesh for the optics, 89 bands): 46 s on 16 vCPUs (AMD EPYC).", "r²SCAN single point with independent-particle optics (8 atoms, 80 k-points, 40-point k-mesh for the optics, 89 bands, k·p interpolation between the k-points): 73 s on 4 vCPUs (Intel Xeon).", "Together these used 2.3 vCPU-hours."]}}